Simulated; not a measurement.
{"material": "HfO2 with Y on 6.25% of the cation sites and compensating vacancies on 1.56% of the O sites, as a (001) film at +2% biaxial strain", "series": ["Fluorite oxides with 2 Y on cation sites and 1 anion vacancy, in a cell of 32 formula units, as a (001) film at +2% strain: the host changes", "HfO2 with 2 X on cation sites and 1 anion vacancy, in a cell of 32 formula units, as a (001) film at +2% strain: the element X changes", "HfO2 with 2 Y on cation sites and 1 anion vacancy, in a cell of 32 formula units, as a (001) film: the strain changes", "HfO2 with 2n Y on cation sites and n anion vacancies, in a cell of 32 formula units, as a (001) film at +2% strain: the number n changes"], "method": "Plane-wave PAW DFT in our DFT code, with static nuclei, in a neutral periodic cell of 32 formula units, Hf30Y2O63. Structures were searched with the learned potential PET-MAD, which also proposed the steps, and relaxed on r²SCAN+rVV10's forces at the k-point (¼, ¼, ¼). Values in r²SCAN, PBEsol and LDA are each relaxed again in that functional, on its own lattice, and HSE06's are single points on the r²SCAN+rVV10 structures. Energies, gaps and charges are taken on four k-points that include Γ, after a search for lower electronic states, which also tries spin in the main method, and in the others if the gap is narrow. A gap is between the last filled and the first empty level there, a defect's included. The smooth cutoff is centred at 570 eV, or 510 eV in HSE06. The film is a bulk cell with no surfaces, whose plane is held at this strain from the same composition's stress-free polar phase (positive is tensile). It can stretch and shear out of that plane. The polar phase's long axis is a, its polar and spacer layers alternate along b, and its polar axis is c. Space groups are those of the pure oxides. Each phase was tested for a plateau by relaxing its atoms further, towards 0.001 eV/Å, and then its cell if they moved, and any fall of over 0.5 meV per formula unit was kept. The cations are in one fixed quasi-random arrangement. Coordinations are Hoppe's effective ones, with their weighted bond lengths. PET-MAD tried each compensating vacancy or guest anion on each site in turn, separately in each stress-free phase. The search for the tetragonal phase leans against forms in which Hf and Zr lose their eighth bond, and of two searches for a sevenfold phase, one that keeps it whole is preferred to one that half collapses. Each rival phase is clamped to the same plane, in the lowest of the orientations that fit it best. The polar phase has the film's named orientation, and is listed again in its own lowest one, which is the fair match for its rivals. Lattices are in the first one's axes. The orientations that are tried follow the pure phase's shape and symmetry, so with dopants or vacancies an untried one can lie lower. The other methods keep the main one's orientations, which needn't be their lowest, as the functionals differ in how far they favour a denser one. A phase that wasn't found may last in an orientation that fits less well. Two cells' levels are lined up by the mean electrostatic potential at their O atoms. There is no vibrational, surface or interface energy.", "known_errors": ["The checks against measurements give mean differences, for r²SCAN+rVV10 unless another method is named. Our marks were set beforehand. A value's is in brackets, and changes between compositions or stresses have to be within 50% of their size, with 80% going the right way.", "The polar phase's lattice constants, against measured ones of HfO2 with Ce, Y or Zr and of ZrO2: 0.6% off on 16 values (mark 1%). This met our marks.", "The HSE06 gap, against a film of Hf0.5Zr0.5O2: 6% too high on 1 value (mark 10%). This met our marks.", "The tetragonal phase's energy over the monoclinic's at 0 K, against the heats of that change in hot HfO2 and ZrO2: 28% too high on 2 values (mark 30%); the change is 98% off. This missed our marks.", "Whether the dopants with which one lab found a high remanent polarisation (Y, La, Sr, Ba, Nd, Sm and Er) favour polar over monoclinic HfO2, at 6.25%, more than those with a low one (Al, Ga, In, Mg, Co and Ni): 42 of 42 pairs go the right way. This met our marks. The order within either group wasn't tested.", "Which way HfO2's phases move with more Y, Sr, Ba, Mg or Ce, against experiment: 5 of 6 go the right way. This met our marks. The wrong one is Mg's.", "Other dopants weren't checked, nor the effects of vacancies or strain.", "VASP's r²SCAN+rVV10 differs by 6% on 23 energies (of 36 meV per formula unit on average).", "In undoped crystals, on 33 energies (of 47 meV per formula unit on average), the differences from the RPA are 6% for r²SCAN+rVV10, 33% for r²SCAN, 13% for PBEsol, 35% for LDA and 50% for HSE06.", "A doped cell's stress-free phases are searched twice, the second time harder. So a lower form may remain.", "Another quasi-random arrangement of the dopants changed 84 energies between phases by 24% on average, and 28 meV per formula unit at most."], "doubts": ["Some of these results are doubtful; see the notes after them."], "energy_over_the_polar_phase_meV_per_formula_unit": {"monoclinic (P2₁/c)": {"r²SCAN+rVV10": -64.5, "r²SCAN": -80.9, "PBEsol": -79.8, "LDA": -69.6, "HSE06": -82.6, "methods_agree_on_the_sign": "yes"}, "antipolar orthorhombic (Pbca)": {"r²SCAN+rVV10": -23.9, "r²SCAN": -18.4, "PBEsol": -19.3, "LDA": -21.2, "HSE06": -12.7, "methods_agree_on_the_sign": "yes"}, "tetragonal (P4₂/nmc)": {"r²SCAN+rVV10": 20.9, "r²SCAN": 9.7, "PBEsol": 14.0, "LDA": 24.7, "HSE06": 8.3, "methods_agree_on_the_sign": "yes"}, "best-oriented polar": {"r²SCAN+rVV10": -15.8, "r²SCAN": -15.6, "PBEsol": -14.4, "LDA": -14.4, "HSE06": -12.2, "methods_agree_on_the_sign": "yes"}}, "lowest_of_these": {"r²SCAN+rVV10": "monoclinic", "r²SCAN": "monoclinic", "PBEsol": "monoclinic", "LDA": "monoclinic", "HSE06": "monoclinic"}, "changes": {"from": "HfO2 with Y on 6.25% of the cation sites and compensating vacancies on 1.56% of the O sites, as a (001) film at 0% biaxial strain", "the monoclinic (P2₁/c) phase's energy over that of the polar phase in the film's named orientation, in meV per formula unit": {"r²SCAN+rVV10": -37.1, "r²SCAN": -39.6, "PBEsol": -37.0, "LDA": -37.1, "HSE06": -35.6, "methods_agree_on_the_sign": "yes"}, "the antipolar orthorhombic (Pbca) phase's energy over that of the polar phase in the film's named orientation, in meV per formula unit": {"r²SCAN+rVV10": -9.3, "r²SCAN": -6.5, "PBEsol": -8.8, "LDA": -10.9, "HSE06": -2.5, "methods_agree_on_the_sign": "yes"}, "the tetragonal (P4₂/nmc) phase's energy over that of the polar phase in the film's named orientation, in meV per formula unit": {"r²SCAN+rVV10": -25.1, "r²SCAN": -35.7, "PBEsol": -27.3, "LDA": -14.4, "HSE06": -31.9, "methods_agree_on_the_sign": "yes", "note": "In the other case the tetragonal cell has lost many of its eighth bonds."}, "the best-oriented polar phase's energy over that of the polar phase in the film's named orientation, in meV per formula unit": {"r²SCAN+rVV10": -15.8, "r²SCAN": -15.6, "PBEsol": -14.4, "LDA": -14.4, "HSE06": -12.2, "methods_agree_on_the_sign": "yes"}, "the polar phase's gap, in eV": {"r²SCAN+rVV10": 0.01, "r²SCAN": 0.02, "PBEsol": 0.02, "LDA": 0.0, "HSE06": 0.01, "methods_agree_on_the_sign": "too close to tell"}, "the polar phase's last filled and first empty levels, in eV": {"HSE06": [-0.03, -0.03]}}, "phases": {"polar orthorhombic (Pca2₁)": {"search": "PET-MAD relaxed 17 starts, of which 17 kept this phase, and r²SCAN+rVV10 refined 1.", "r²SCAN+rVV10": {"a_b_c_A": [5.35, 5.135, 5.015], "angles_deg": [89.7, 90.0, 90.0], "volume_per_cation_site_A3": 34.44, "by_element": {"Y": {"coordination": 6.3, "bond_A": 2.273, "bader_charge_e": 2.24}, "Hf": {"coordination": 6.5, "bond_A": 2.14, "bader_charge_e": 2.73}, "O": {"coordination": 3.3, "bond_A": 2.145, "bader_charge_e": -1.37}}, "mean_anion_shifts_from_fluorite_A": {"tetragonal_along_a": 0.366, "polar_along_c": 0.251, "antipolar_along_c": 0.261}, "mean_stress_in_the_plane_GPa": 8.4, "rms_shift_from_the_pure_phase_A": 0.1}, "r²SCAN": {"a_b_c_A": [5.366, 5.147, 5.034], "angles_deg": [89.7, 90.0, 90.0]}, "PBEsol": {"a_b_c_A": [5.346, 5.134, 5.011], "angles_deg": [89.7, 90.0, 90.0]}, "LDA": {"a_b_c_A": [5.298, 5.092, 4.961], "angles_deg": [89.7, 90.0, 90.0]}, "gap_eV": {"r²SCAN+rVV10": 3.83, "r²SCAN": 3.93, "PBEsol": 3.44, "LDA": 3.38, "HSE06": 4.95}, "lowest_sites_found": [{"what": "anion vacancy", "bonded_sites": ["Hf", "Hf", "Y"], "nearest_dopant_A": 2.1}]}, "monoclinic (P2₁/c)": {"search": "PET-MAD relaxed 18 starts, of which 18 kept this phase, and r²SCAN+rVV10 refined 2.", "r²SCAN+rVV10": {"a_b_c_A": [5.35, 5.135, 5.133], "angles_deg": [90.1, 99.5, 90.0], "volume_per_cation_site_A3": 34.77, "by_element": {"Y": {"coordination": 6.3, "bond_A": 2.232, "bader_charge_e": 2.23}, "Hf": {"coordination": 6.6, "bond_A": 2.123, "bader_charge_e": 2.72}, "O": {"coordination": 3.4, "bond_A": 2.129, "bader_charge_e": -1.37}}, "mean_stress_in_the_plane_GPa": -0.2}, "r²SCAN": {"a_b_c_A": [5.366, 5.147, 5.148], "angles_deg": [90.1, 99.6, 90.0]}, "PBEsol": {"a_b_c_A": [5.346, 5.134, 5.136], "angles_deg": [90.1, 99.8, 90.0]}, "LDA": {"a_b_c_A": [5.298, 5.092, 5.092], "angles_deg": [90.1, 99.9, 90.0]}, "gap_eV": {"r²SCAN+rVV10": 3.95, "r²SCAN": 4.05, "PBEsol": 3.55, "LDA": 3.46, "HSE06": 5.07}, "last_filled_and_first_empty_levels'_shifts_from_the_polar_phase_eV": {"HSE06": [0.11, 0.23]}, "lowest_sites_found": [{"what": "anion vacancy", "bonded_sites": ["Hf", "Hf", "Y"], "nearest_dopant_A": 2.1}]}, "antipolar orthorhombic (Pbca)": {"search": "PET-MAD relaxed 18 starts, of which 18 kept this phase, and r²SCAN+rVV10 refined 2.", "r²SCAN+rVV10": {"a_b_c_A": [5.35, 5.135, 4.948], "angles_deg": [89.7, 90.0, 90.0], "volume_per_cation_site_A3": 33.98, "by_element": {"Y": {"coordination": 6.9, "bond_A": 2.302, "bader_charge_e": 2.26}, "Hf": {"coordination": 6.6, "bond_A": 2.14, "bader_charge_e": 2.73}, "O": {"coordination": 3.4, "bond_A": 2.145, "bader_charge_e": -1.37}}, "mean_stress_in_the_plane_GPa": 7.1}, "r²SCAN": {"a_b_c_A": [5.366, 5.147, 4.965], "angles_deg": [89.7, 90.1, 90.0]}, "PBEsol": {"a_b_c_A": [5.346, 5.134, 4.947], "angles_deg": [89.7, 90.1, 90.0]}, "LDA": {"a_b_c_A": [5.298, 5.092, 4.902], "angles_deg": [89.7, 90.1, 90.0]}, "gap_eV": {"r²SCAN+rVV10": 4.36, "r²SCAN": 4.43, "PBEsol": 3.86, "LDA": 3.81, "HSE06": 5.47}, "last_filled_and_first_empty_levels'_shifts_from_the_polar_phase_eV": {"HSE06": [-0.07, 0.46]}, "lowest_sites_found": [{"what": "anion vacancy", "bonded_sites": ["Hf", "Hf", "Hf", "Hf"], "nearest_dopant_A": 4.2}]}, "tetragonal (P4₂/nmc)": {"search": "PET-MAD relaxed 25 starts, of which 24 kept this phase, and r²SCAN+rVV10 refined 4.", "r²SCAN+rVV10": {"a_b_c_A": [5.35, 5.135, 5.071], "angles_deg": [91.2, 86.0, 90.0], "volume_per_cation_site_A3": 34.73, "by_element": {"Y": {"coordination": 7.4, "bond_A": 2.331, "bader_charge_e": 2.27}, "Hf": {"coordination": 6.2, "bond_A": 2.117, "bader_charge_e": 2.73}, "O": {"coordination": 3.2, "bond_A": 2.126, "bader_charge_e": -1.37}}, "mean_stress_in_the_plane_GPa": 3.6, "rms_shift_from_the_pure_phase_A": 0.36, "share_of_Hf_and_Zr_with_eight_bonds_of_those_that_vacancies_allow": 0.11}, "r²SCAN": {"a_b_c_A": [5.366, 5.147, 5.092], "angles_deg": [91.3, 85.8, 90.0]}, "PBEsol": {"a_b_c_A": [5.346, 5.134, 5.073], "angles_deg": [91.3, 85.8, 90.0]}, "LDA": {"a_b_c_A": [5.298, 5.092, 5.023], "angles_deg": [91.2, 85.9, 90.0]}, "gap_eV": {"r²SCAN+rVV10": 4.87, "r²SCAN": 4.99, "PBEsol": 4.38, "LDA": 4.25, "HSE06": 6.02}, "last_filled_and_first_empty_levels'_shifts_from_the_polar_phase_eV": {"HSE06": [-0.02, 1.05]}, "lowest_sites_found": [{"what": "anion vacancy", "bonded_sites": ["Hf", "Hf", "Hf", "Hf"], "nearest_dopant_A": 4.2}]}, "non-polar orthorhombic (Pbcn)": {"search": "PET-MAD relaxed 2 starts, of which 0 kept this phase, and r²SCAN+rVV10 refined 1.", "not_found": "In r²SCAN+rVV10 it relaxed to a structure nearer to the polar phase. It ended 0.10 Å rms from the pure polar phase, with 0 atoms over 0.7 Å from its sites, and 7% of the way to another variant of it. That end lies at -11.7 meV per formula unit from the polar phase."}, "best-oriented polar": {"search": "PET-MAD relaxed 18 starts, of which 18 kept this phase, and r²SCAN+rVV10 refined 2.", "r²SCAN+rVV10": {"a_b_c_A": [5.35, 5.135, 4.977], "angles_deg": [89.7, 90.1, 90.0], "volume_per_cation_site_A3": 34.18, "by_element": {"Y": {"coordination": 6.3, "bond_A": 2.268, "bader_charge_e": 2.24}, "Hf": {"coordination": 6.6, "bond_A": 2.136, "bader_charge_e": 2.73}, "O": {"coordination": 3.3, "bond_A": 2.141, "bader_charge_e": -1.37}}, "mean_stress_in_the_plane_GPa": 5.8}, "r²SCAN": {"a_b_c_A": [5.366, 5.147, 4.994], "angles_deg": [89.7, 90.1, 90.0]}, "PBEsol": {"a_b_c_A": [5.346, 5.134, 4.975], "angles_deg": [89.7, 90.2, 90.0]}, "LDA": {"a_b_c_A": [5.298, 5.092, 4.93], "angles_deg": [89.7, 90.2, 90.0]}, "gap_eV": {"r²SCAN+rVV10": 3.88, "r²SCAN": 3.97, "PBEsol": 3.49, "LDA": 3.44, "HSE06": 5.01}, "last_filled_and_first_empty_levels'_shifts_from_the_polar_phase_eV": {"HSE06": [-0.02, 0.04]}}}, "r²SCAN+rVV10_structure_of_the_polar_phase": {"cell_A": [[10.699, 0.0, 0.0], [0.0, 10.27, 0.0], [-0.005, 0.048, 10.03]], "fractional_positions": {"Y": "0.0113 0.0043 0.0020; 0.2334 0.5149 0.2563", "Hf": "0.0146 0.0084 0.4991; 0.9818 0.2461 0.2513; 0.9812 0.2438 0.7512; 0.0149 0.5084 0.0005; 0.0163 0.5071 0.5033; 0.9844 0.7425 0.2493; 0.9833 0.7398 0.7497; 0.2321 0.0095 0.2544; 0.2323 0.0032 0.7450; 0.2596 0.2304 0.9795; 0.2645 0.2408 0.5011; 0.2347 0.5074 0.7515; 0.2662 0.7439 0.9996; 0.2666 0.7450 0.5028; 0.5162 0.0080 0.0017; 0.5177 0.0051 0.5030; 0.5015 0.2361 0.2574; 0.4856 0.2427 0.7503; 0.5143 0.5091 0.9962; 0.5130 0.5115 0.4959; 0.4846 0.7457 0.2493; 0.4845 0.7423 0.7506; 0.7398 0.0067 0.2500; 0.7343 0.0073 0.7520; 0.7652 0.2447 0.0010; 0.7670 0.2431 0.5019; 0.7330 0.5116 0.2499; 0.7323 0.5077 0.7476; 0.7670 0.7394 0.9962; 0.7671 0.7435 0.5002", "O": "0.1479 0.1507 0.1264; 0.1113 0.1438 0.3734; 0.1369 0.1394 0.6205; 0.1197 0.1479 0.8659; 0.0669 0.4051 0.1748; 0.1744 0.4032 0.4395; 0.0656 0.4099 0.6847; 0.1866 0.4094 0.9367; 0.1292 0.6549 0.1208; 0.1106 0.6458 0.3787; 0.1398 0.6403 0.6249; 0.1122 0.6366 0.8717; 0.0713 0.9105 0.1958; 0.1864 0.9138 0.4351; 0.0665 0.9060 0.6770; 0.1874 0.9031 0.9191; 0.3912 0.1414 0.1198; 0.3669 0.1121 0.3713; 0.3905 0.1113 0.6215; 0.3643 0.1002 0.8699; 0.4173 0.3551 0.4026; 0.3164 0.3397 0.6777; 0.4260 0.3444 0.9258; 0.3900 0.6129 0.1225; 0.3689 0.6212 0.3799; 0.3873 0.6065 0.6267; 0.3625 0.6103 0.8741; 0.3218 0.8521 0.1726; 0.4330 0.8479 0.4261; 0.3213 0.8421 0.6763; 0.4370 0.8415 0.9280; 0.6411 0.1413 0.1279; 0.6179 0.1401 0.3799; 0.6396 0.1421 0.6279; 0.6090 0.1423 0.8779; 0.5551 0.4063 0.1717; 0.6736 0.4029 0.4214; 0.5652 0.4056 0.6707; 0.6776 0.4067 0.9233; 0.6366 0.6415 0.1231; 0.6128 0.6428 0.3727; 0.6359 0.6408 0.6214; 0.6139 0.6423 0.8719; 0.5679 0.9135 0.1804; 0.6835 0.9072 0.4271; 0.5682 0.9076 0.6781; 0.6818 0.9100 0.9301; 0.8827 0.1179 0.1308; 0.8629 0.1082 0.3783; 0.8887 0.1090 0.6253; 0.8559 0.1154 0.8717; 0.8130 0.3481 0.1772; 0.9277 0.3448 0.4276; 0.8171 0.3445 0.6756; 0.9325 0.3413 0.9292; 0.8846 0.6082 0.1235; 0.8605 0.6085 0.3732; 0.8864 0.6089 0.6236; 0.8607 0.5999 0.8728; 0.8210 0.8453 0.1720; 0.9317 0.8421 0.4286; 0.8160 0.8424 0.6771; 0.9276 0.8284 0.9218"}}, "notes_on_the_results": {"doubts": ["The cell that is listed as tetragonal is so only on average. It has distorted with the cell's own period, and only 11% of the Hf and Zr that could have eight bonds keep them. An undistorted tetragonal phase would lie higher."]}, "run_times": ["one phase's search with PET-MAD, and its r²SCAN+rVV10 relaxations in our DFT code, 5 runs (95 atoms): 661 to 1,658 s each on 4 vCPUs (AMD EPYC).", "one phase's search with PET-MAD, and its r²SCAN+rVV10 relaxations in our DFT code, 5 runs (95 atoms): 1,033 to 1,772 s each on 8 vCPUs (AMD EPYC).", "tighter r²SCAN+rVV10 relaxations of the phases in our DFT code, 6 runs (95 atoms): 60 to 303 s each on 8 vCPUs (AMD EPYC 9755, Intel Xeon).", "one phase's r²SCAN+rVV10 relaxations in our DFT code as a clamped film, with starts and steps from PET-MAD, 6 runs (95 atoms): 225 to 457 s each on 8 vCPUs (AMD EPYC 9755, Intel Xeon, Intel Xeon 6975P-C).", "r²SCAN+rVV10 single points in our DFT code, with a search for lower electronic states and Bader charges (95 atoms): 2,074 s on 8 vCPUs (AMD EPYC 9755).", "the phases, bands and saddle relaxed again in r²SCAN, in our DFT code, with steps from PET-MAD (95 atoms): 2,374 s on 8 vCPUs (AMD EPYC 9755).", "tighter r²SCAN relaxations of the phases in our DFT code (95 atoms): 412 s on 8 vCPUs (AMD EPYC 9755).", "r²SCAN single points in our DFT code, with a search for lower electronic states (95 atoms): 699 s on 8 vCPUs (AMD EPYC 9755).", "the phases, bands and saddle relaxed again in PBEsol, in our DFT code, with steps from PET-MAD (95 atoms): 1,806 s on 8 vCPUs (AMD EPYC 9755).", "tighter PBEsol relaxations of the phases in our DFT code (95 atoms): 299 s on 8 vCPUs (AMD EPYC 9755).", "PBEsol single points in our DFT code, with a search for lower electronic states (95 atoms): 217 s on 8 vCPUs (AMD EPYC 9755).", "the phases, bands and saddle relaxed again in LDA, in our DFT code, with steps from PET-MAD (95 atoms): 2,085 s on 8 vCPUs (AMD EPYC 9755).", "tighter LDA relaxations of the phases in our DFT code (95 atoms): 219 s on 8 vCPUs (AMD EPYC 9755).", "LDA single points in our DFT code, with a search for lower electronic states (95 atoms): 195 s on 8 vCPUs (AMD EPYC 9755).", "HSE06 single points in our DFT code, with a search for lower electronic states, 3 runs (95 atoms): 17 to 80 s each on one H100."]}